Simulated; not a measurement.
{"formula": "Nb2Rh2InSb", "space_group": "I-42d", "property": "infrared spectrum", "method": {"name": "r²SCAN, from the harmonic vibrations at Γ and the Born charges", "program": "dft", "known_error": "In our tests of r²SCAN on 200 measured infrared and Raman lines of 41 crystals, half of the frequencies were within 1.6% and nine in ten within 7%, soft ones worst, but no intensity was compared with a measurement."}, "notes": ["By symmetry, the optical modes are 2A1 + 4B1, seen in Raman spectra alone; 4B2 + 10E, seen in both Raman and infrared spectra; and 3A2, seen in neither.", "Only a few kinds of bond are examined in naming a mode's motion, so it may also stretch others.", "The lines are at their harmonic, transverse frequencies. Stability away from Γ wasn't calculated. Intensities are areas, averaged over directions and for a mole of the formula as it's written. A relative one has the largest as 100, and is null where symmetry forbids the line. Brackets give the direction of the field that is absorbed. Only the main shares of the kinetic energy are given.", "The values leave out spin–orbit coupling.", "The remaining notes are on the crystal's structure and ground state.", "In an intermetallic compound, boride, carbide or silicide of a transition metal, the gap in r²SCAN can be too wide as well as too narrow."], "structure": {"cell": {"a": 6.16, "c": 12.345}, "sites": [["Nb", "8c", 0, 0, 0.2467], ["Rh", "8d", 0.2591, 0.25, 0.125], ["In", "4a", 0, 0, 0], ["Sb", "4b", 0, 0, 0.5]], "relaxed_in": "r²SCAN", "starting_structure": "a calculated one from the Open Quantum Materials Database"}, "values": {"infrared_active_lines": 14, "strongest_line_cm-1": 215, "its_intensity_km_per_mol": 1234, "total_intensity_km_per_mol": 3181, "highest_polar_longitudinal_frequency_cm-1": 261, "lines": [{"frequency_cm-1": 97, "symmetry": "E (⊥ c)", "relative_intensity": 0, "raman_active": true, "kinetic_energy": "Sb 45%, Rh 34%"}, {"frequency_cm-1": 100, "symmetry": "E (⊥ c)", "relative_intensity": 0, "raman_active": true, "kinetic_energy": "In 57%, Rh 26%"}, {"frequency_cm-1": 119, "symmetry": "B1", "relative_intensity": null, "raman_active": true, "kinetic_energy": "In 56%, Nb 31%"}, {"frequency_cm-1": 122, "symmetry": "E (⊥ c)", "relative_intensity": 0, "raman_active": true, "kinetic_energy": "Sb 39%, Nb 32%, In 28%"}, {"frequency_cm-1": 126, "symmetry": "B2 (∥ c)", "relative_intensity": 0, "raman_active": true, "kinetic_energy": "Sb 36%, In 32%, Rh 31%"}, {"frequency_cm-1": 129, "symmetry": "B1", "relative_intensity": null, "raman_active": true, "kinetic_energy": "Sb 55%, Rh 28%"}, {"frequency_cm-1": 164, "symmetry": "E (⊥ c)", "relative_intensity": 0, "raman_active": true, "kinetic_energy": "Nb 57%, Rh 41%"}, {"frequency_cm-1": 177, "symmetry": "E (⊥ c)", "relative_intensity": 0, "raman_active": true, "kinetic_energy": "Nb 56%, Rh 40%"}, {"frequency_cm-1": 180, "symmetry": "A1", "relative_intensity": null, "raman_active": true, "kinetic_energy": "Rh 71%, Nb 29%"}, {"frequency_cm-1": 181, "symmetry": "A2", "relative_intensity": null, "raman_active": false, "kinetic_energy": "Rh 70%, Nb 30%"}, {"frequency_cm-1": 184, "symmetry": "E (⊥ c)", "relative_intensity": 15, "raman_active": true, "kinetic_energy": "Nb 53%, In 29%, Sb 19%"}, {"frequency_cm-1": 185, "symmetry": "B2 (∥ c)", "relative_intensity": 6, "raman_active": true, "kinetic_energy": "Nb 50%, In 35%"}, {"frequency_cm-1": 192, "symmetry": "A1", "relative_intensity": null, "raman_active": true, "kinetic_energy": "Nb 71%, Rh 29%"}, {"frequency_cm-1": 192, "symmetry": "A2", "relative_intensity": null, "raman_active": false, "kinetic_energy": "Nb 70%, Rh 30%"}, {"frequency_cm-1": 215, "symmetry": "E (⊥ c)", "relative_intensity": 100, "raman_active": true, "kinetic_energy": "Rh 43%, Nb 35%, In 21%"}, {"frequency_cm-1": 218, "symmetry": "A2", "relative_intensity": null, "raman_active": false, "kinetic_energy": "Rh 100%"}, {"frequency_cm-1": 219, "symmetry": "B2 (∥ c)", "relative_intensity": 60, "raman_active": true, "kinetic_energy": "Rh 71%, Nb 17%"}, {"frequency_cm-1": 221, "symmetry": "B1", "relative_intensity": null, "raman_active": true, "kinetic_energy": "Rh 50%, In 29%, Nb 20%"}, {"frequency_cm-1": 222, "symmetry": "E (⊥ c)", "relative_intensity": 41, "raman_active": true, "kinetic_energy": "Rh 37%, Nb 32%, In 20%"}, {"frequency_cm-1": 226, "symmetry": "B2 (∥ c)", "relative_intensity": 19, "raman_active": true, "kinetic_energy": "Rh 66%, Sb 29%", "motion": "stretches Rh–Sb"}, {"frequency_cm-1": 229, "symmetry": "B1", "relative_intensity": null, "raman_active": true, "kinetic_energy": "Nb 45%, Sb 34%, Rh 19%", "motion": "stretches Rh–Sb"}, {"frequency_cm-1": 232, "symmetry": "E (⊥ c)", "relative_intensity": 0, "raman_active": true, "kinetic_energy": "Rh 31%, Nb 30%, Sb 28%", "motion": "stretches Rh–Sb"}, {"frequency_cm-1": 236, "symmetry": "E (⊥ c)", "relative_intensity": 15, "raman_active": true, "kinetic_energy": "Nb 54%, Sb 30%"}]}, "ground_state": {"method": "r²SCAN", "program": "dft", "energy_above_hull_meV_per_atom": 0, "magnetic_order": "none"}, "notes_on_the_results": {"notes": ["The Born charges, as means over directions and each element's atoms, are 4.36 for Nb, −5.74 for Rh, 0.98 for In and 1.77 for Sb."]}, "run_times": {"this_property": ["r²SCAN DFPT Γ-point phonons, permittivity and Born charges with their ground state (12 atoms, 200 k-points, further k-points of its own for the field's response): 2.5 min on 16 vCPUs (Intel Xeon)."]}}